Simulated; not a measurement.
{"formula": "Ag", "space_group": "Fm-3m", "property": "relaxed structure and ground state", "method": {"name": "optB88-vdW", "program": "VASP 6.6.1", "in_general": "The crystal is relaxed with density functional theory in VASP, a plane-wave PAW code, using optB88-vdW, a nonlocal van der Waals functional, with spin. DFT starts from a learned potential's guess (PET-MAD or PET-OMat) where that lies near the starting structure, and from the starting structure too where the guess goes far. A few collinear magnetic orders are tried wherever a moment survives, and the relaxation keeps the starting symmetry unless such an order lowers it. All this is at 0 K, for perfectly ordered crystals, without zero-point energy, spin–orbit coupling or a Hubbard U. VASP gives the energies, forces and stresses, and our own optimiser moves the atoms and the cell, with the stress corrected for the finite cutoff."}, "structure": {"cell": {"a": 4.134}, "sites": [["Ag", "4a", 0, 0, 0]], "relaxed_in": "optB88-vdW", "starting_structure": "a measured one from the Crystallography Open Database", "before_relaxation": {"space_group": "Fm-3m", "cell": {"a": 4.086}, "sites": [["Ag", "4a", 0, 0, 0]]}}, "values": {"volume_Å3_per_atom": 17.66, "density_g_per_cm3": 10.14, "formation_energy_eV_per_atom": 0.0, "band_gap_eV": 0.0, "magnetic_order": "none"}, "measured": ["Measured at 293 K: a = 4.086 Å (Suh et al., Journal of Materials Science, 1988; COD 9013045). The relaxed volume is 3.6% larger."], "notes_on_the_results": {"notes": ["Relaxed Ag: space group Fm-3m, 1 atom in the primitive cell, 17.66 Å³ per atom, 10.14 g/cm³", "Neighbours: Ag has 12 Ag at 2.92 Å [cuboctahedron].", "Formation energy: 0.000 eV per atom, from fcc Ag (space group Fm-3m).", "Magnetism: no moments. No lower state came from starting with parallel spins.", "Band gap (optB88-vdW): none, so it is a metal. The density of states at the Fermi level, averaged over about 0.1 eV, is 0.27 per eV per atom."]}, "run_times": {"this_calculation": ["VASP, optB88-vdW single point, 3 runs (1 atom, light settings): from 13 s (6×6×6 k-mesh, spin-polarised) to 15 s (13×13×13 k-mesh) on 16 vCPUs, summing to 41 s.", "The learned potential PET-OMat, finite-difference Hessian to precondition DFT's relaxation, 2 runs (1 atom): 10 to 12 s each on 4 vCPUs (AMD EPYC).", "VASP, optB88-vdW relaxation, 2 runs (1 atom): 44 s (18×18×18 k-mesh, 3 steps) and 49 s (14×14×14 k-mesh, 2 steps) on 16 vCPUs (AMD EPYC).", "VASP, optB88-vdW single point with band energies (1 atom, 13×13×13 k-mesh, bands at 199 k-points): 21 s on 16 vCPUs (AMD EPYC).", "Together these used 43 vCPU-minutes."]}}